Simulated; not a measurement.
{"step": "Mo(N(CH3)2)4* → Mo(CH3NCH2)(N(CH3)2)3* + H*", "covered_by": "NH*, 16 in the cell, or 9.1 a nm²", "face": "Mo(110)", "about": "Part of a network of reactions for the thermal atomic layer deposition of Mo on itself. The slab was cut from the crystal at rev-vdW-DF2's lattice (a = 3.149 Å), and is 6.7 Å thick, with its lowest 50% of atoms held. In rev-vdW-DF2's tests of this slab with Cl, CO and an adatom, a finer k-mesh than the energies' moved an energy of adsorption by up to 0.03 eV (1.5%), a wider cell (where the site was the same) by 0.02 eV (0.8%), and more held layers by 0.02 eV (0.9%), where the percentages are of those energies' mean size. ", "method": "Plane-wave PAW DFT in our DFT code. rev-vdW-DF2 made the structures and vibrations, from starts that learned potentials proposed, and r²SCAN+rVV10, optB88-vdW and RPBE are single points on those structures. optB88-vdW is close kin to rev-vdW-DF2, so their agreement shows little. RPBE has no dispersion, so it binds large fragments too weakly, to the slab and to each other. A star marks what is adsorbed. Energies are electronic, with no zero-point energy unless they say so. PET-MAD ran with D3 dispersion. The slab is Mo100, with its lowest 50 atoms held, in a cell of 1.75 nm² by 25 Å, with a dipole correction. Its k-mesh is 2×2 shifted for structures and 3×3 for energies, which are extrapolated from a Gaussian smearing of 0.2 eV. Each energy had a search for lower electronic states. rev-vdW-DF2's also tested for a magnet, and the other methods have spin only where it found one. In a bond or a structure the slab's atoms are marked (s) and the layer's (l), and z is from the slab's highest atom under the layer alone. Atoms count as bonded within 1.22 times the sum of their covalent radii plus 0.1 Å, and hollows of different stacking aren't told apart. Wavenumbers are with the slab held still, so by the reduced mass the stretch of a bond to one of its atoms is too low, by up to about half where that atom is much the lighter. The layer is held still too, so the stretch of a heavy atom's bond to one of its light atoms can be several times too low. The layer's copies are spectators, and whatever the equation names is added to them. Every structure has that same count, which stay whole on the slab but are arranged anew, and its energy is taken against the layer alone, as its own search arranged it, which needn't be the lowest way. What is added can squeeze the spectators into the rest of a small cell, which can cost more than on a wide face at this coverage. Only a metal atom that is added, bare or in a complex, may bond to spectators, and not if one of its ligands is their like. Any other bond to one counts as another species, and so as another step. Whether such a layer would form, or last at a process's temperature, isn't tested here. Each reactant and product is at its lowest found, in a cell of its own with the whole layer. But Mo(N(CH3)2)4* was sought by landing the free molecule, so a lower form may lie behind a barrier. A path may pass through such a form, and the values still count from the given one.", "the_layer_alone_in_rev-vdW-DF2": {"copies_by_their_bonds": {"N to 3 Mo": 11, "N to 4 Mo": 5}}, "search": "The learned potential PET-MAD began 18 scans and 40 guesses with the bonds half made, tried tops in 64 further arrangements of the spectators, and refined the lowest. DFT tried 2 of its lowest paths, and a lower one may exist. Moves between sites, of the spectators too, are taken to be faster than the step.", "known_errors": ["Against 15 barriers of small molecules on Ru, Rh, Ir and NiAl, derived from measurements (three are those of functionals that match molecular beams, one of them RPBE), the mean absolute error was 0.41 eV (46% of the mean size) in rev-vdW-DF2, 0.50 (55%) in r²SCAN+rVV10, 0.35 (39%) in optB88-vdW and 0.16 (18%) in RPBE. On average rev-vdW-DF2 put the 7 from the gas 0.56 eV (77%) too low, the 5 splittings on the surface 0.29 eV (31%) too low and the 3 recombinations 0.28 eV (22%) too high. In rev-vdW-DF2, 29 differences between them of over 0.2 eV (0.87 on average) were 58% off, and 86% had the right sign. So rev-vdW-DF2 missed our pass mark (0.2 eV and 25%, with differences under 50% off and 85% right in sign). RPBE met it. Trends between faces are barely tested. No measured case had a halogen, a precursor or a large ligand, or was on Mo or a silicide.", "In all 26 whole reactions that were checked against tabulated enthalpies (of metal halides, carbonyls and RuO₄), all four methods put the way from the gaseous precursor to the film too far uphill, by a mean 1.6 to 1.9 eV a molecule (47% to 57% of the mean size). Their spread doesn't show this error, and how it's shared among the steps is unknown.", "That check is of clean faces. Among spectators only two values were checked, water's binding among O on Ru and CO's barrier to burning among O on Rh (with 0.44 of a layer, against the measured 0.5), and the mean absolute error was 0.18 eV (20% of the mean size) in rev-vdW-DF2, 0.33 (37%) in r²SCAN+rVV10, 0.18 (21%) in optB88-vdW and 0.27 (30%) in RPBE. These are too few for a pass.", "A lower arrangement may exist. A fragment that is no step's reactant has seldom had such a start.", "Of 161 random states and tops on covered faces, a search twice as long from another seed found one lower by over 0.1 eV for 29 (18%), by 1.12 eV at most, and only a higher one for 25. It found one for 1 of the 2 that had none.", "In 14 random cases with no spin in the narrower cells, VASP's r²SCAN+rVV10 gave the saddles' heights over their two ends within 0.008 eV of this program's on average (1.0% of their mean size), and 0.04 eV at worst."], "outcome": "The top is a saddle that was converged on DFT's forces, with a negative curvature along its mode. DFT relaxations from its two sides gave the structures before and after it. Those could stop at 0.05 eV/Å, so either may be a shelf and no true minimum.", "top_above_the_reactants_eV": {"covered": {"rev-vdW-DF2": 0.45, "r²SCAN+rVV10": 0.57, "optB88-vdW": 0.56, "RPBE": 0.72, "range": "0.27 eV, 47% of their mean size (0.12 eV without RPBE)"}, "clean": {"rev-vdW-DF2": 0.39, "r²SCAN+rVV10": 0.44, "optB88-vdW": 0.45, "RPBE": 0.21}}, "top_above_the_free_molecule_eV": {"covered": {"r²SCAN+rVV10": -1.22, "optB88-vdW": -0.72, "RPBE": 3.49, "signs": "differ, but only by RPBE's"}, "clean": {"rev-vdW-DF2": -3.62, "r²SCAN+rVV10": -3.97, "optB88-vdW": -3.53, "RPBE": -0.26}}, "rise_of_the_top_from_the_clean_face_eV": {"rev-vdW-DF2": 2.8, "r²SCAN+rVV10": 2.75, "optB88-vdW": 2.81, "RPBE": 3.75, "range": "1.00 eV, 33% of their mean size (0.06 eV without RPBE)", "signs": "agree"}, "entrance": "PET-MAD pressed the molecule through the layer onto the slab and lifted it off in several ways, and DFT relaxed only the highest point of the lowest one or two, with the height of its centre held and springs that keep its bonds from stretching far, which can raise it. A point whose layer then moved by over 0.8 Å is passed over, so the easiest way in may be lower. It lay 3.8 Å from the slab, and at -0.29 eV against the free molecule in rev-vdW-DF2. So no clear barrier over the gas was seen, but the potential may hide one further in.", "rates": {"about": "By transition-state theory, at kT/h over the highest in free energy of the top and the two sides, with no tunnelling, diffusion or count of equivalent paths. Where two fragments meet, a constant is per site, and is to be multiplied by both coverages. The adsorbate's atoms vibrate harmonically on a rigid slab, with imaginary modes and those under 50 cm⁻¹ raised to that, which understates the entropy of what is loosely bound. They leave out the layer's own vibrations and the entropy of its arrangements. The products apart have no energy here, so no rise to them is counted.", "°C": [200, 300, 400], "forward": {"rev-vdW-DF2_zero_point_change_to_the_top_eV": -0.14, "rev-vdW-DF2_prefactor_over_the_top_at_300_°C_per_s": "2.8e+12", "log10_rate_constant_per_s": {"rev-vdW-DF2": [9.1, 9.7, 10.2], "r²SCAN+rVV10": [7.8, 8.6, 9.2], "optB88-vdW": [7.9, 8.7, 9.3], "RPBE": [6.3, 7.4, 8.2], "range": [2.8, 2.3, 2.0], "range_without_RPBE": [1.3, 1.1, 1.0]}}, "from_the_gas": {"about": "Of an ideal gas that is trapped at every collision, and then either leaves or takes this step, on 15 sites a nm². It assumes a free way to where the path begins, which may be a ready hole in the layer, so the real chance may be orders of magnitude lower.", "collisions_per_site_and_s_at_10_Pa": [4900.0, 4400.0, 4100.0], "log10_chance_per_collision_if_the_way_in_is_free": {"rev-vdW-DF2": [-1.6, -3.1, -4.1], "r²SCAN+rVV10": [0.0, -0.1, -1.1], "optB88-vdW": [-2.7, -4.0, -4.8], "RPBE": [-47.4, -40.9, -36.3], "range": [47.4, 40.8, 35.2], "range_without_RPBE": [2.7, 3.9, 3.7]}}}, "in_rev-vdW-DF2": {"apart": {"Mo(N(CH3)2)4*": "Mo to 3 Mo; N to 1 Mo (×3)"}, "along_the_path": {"before": {"eV_against_the_top_on_the_structures_mesh": -0.36, "parting_C2–H4_Å": 1.12, "bonded": "Mo to 3 Mo; N to 1 Mo (×3)"}, "top": {"eV_against_the_top_on_the_structures_mesh": 0.0, "parting_C2–H4_Å": 1.44, "bonded": "Mo to 3 Mo; C to 1 Mo; H to 1 Mo; N to 1 Mo (×3)"}, "after": {"eV_against_the_top_on_the_structures_mesh": -0.82, "parting_C2–H4_Å": 2.38, "bonded": "Mo to 3 Mo; C to 1 Mo; H to 3 Mo; N to 1 Mo (×3)"}}, "at_the_top": {"bonds_to_the_slab_Å": {"Mo1–Mo(s)": [2.73, 2.92, 2.95], "C2–Mo(s)": [2.43], "H4–Mo(s)": [1.81], "N6–Mo(s)": [2.22], "N15–Mo(s)": [2.26], "N24–Mo(s)": [2.27]}, "own_bonds_Å": {"Mo1–N6": 2.12, "C2–N6": 1.45, "N6–C7": 1.48, "Mo1–N15": 2.07, "C11–N15": 1.47, "N15–C16": 1.47, "Mo1–N24": 2.06, "C20–N24": 1.47, "N24–C25": 1.48, "Mo1–N33": 2.07, "C29–N33": 1.45, "N33–C34": 1.46}, "bader_charge_e": -0.83, "bader_charges_e": {"Mo1": 1.37, "C2": 0.13, "N6": -1.08, "C7": 0.27, "C11": 0.28, "N15": -1.09, "C16": 0.29, "C20": 0.26, "N24": -1.08, "C25": 0.29, "C29": 0.33, "N33": -1.04, "C34": 0.33}, "work_function_eV": {"the_layer_alone": 3.08, "with_it": 2.72}, "wavenumbers_cm-1": "1006i 74 76 85 96 117 127 133 155 165 169 180 198 205 208 211 219 233 238 248 253 264 273 296 300 316 329 347 362 382 387 397 457 464 491 522 525 551 568 702 884 896 899 920 924 995 1000 1001 1022 1040 1052 1054 1079 1091 1095 1098 1106 1112 1118 1119 1142 1176 1183 1194 1203 1354 1362 1366 1375 1383 1386 1387 1392 1402 1404 1408 1410 1413 1417 1420 1426 1434 1440 1443 1446 1453 1461 1681 2825 2832 2845 2848 2853 2862 2882 2883 2900 2928 2929 2931 2961 2967 2974 2986 3003 3023 3036 3046 3049 3072 3086", "to_the_nearest_spectators_Å": ["H3–H(l) 1.91", "H27–H(l) 1.99", "H8–H(l) 1.99"], "structure_Å": "Mo1 0.00 0.00 2.39; C2 -2.96 1.26 2.25; H3 -3.21 0.20 2.33; H4 -3.35 2.29 1.32; H5 -3.44 1.80 3.09; N6 -1.52 1.47 2.17; C7 -1.15 2.69 2.92; H8 -2.02 3.37 2.97; H9 -0.34 3.22 2.40; H10 -0.84 2.46 3.95; C11 0.57 -2.94 2.91; H12 0.21 -3.97 2.75; H13 1.56 -2.87 2.44; H14 0.64 -2.77 4.00; N15 -0.39 -2.03 2.27; C16 -1.68 -2.31 2.92; H17 -1.99 -3.34 2.66; H18 -2.46 -1.61 2.57; H19 -1.59 -2.22 4.02; C20 2.75 -0.12 2.94; H21 3.75 -0.08 2.46; H22 2.85 0.07 4.02; H23 2.38 -1.14 2.77; N24 1.87 0.87 2.30; C25 2.06 2.14 3.02; H26 1.70 2.05 4.07; H27 3.13 2.39 3.04; H28 1.55 2.95 2.51; C29 -1.61 0.45 5.14; H30 -2.36 0.90 4.48; H31 -2.08 -0.42 5.64; H32 -1.37 1.18 5.94; N33 -0.42 0.05 4.42; C34 0.47 -0.56 5.39; H35 -0.02 -1.38 5.95; H36 1.38 -0.97 4.93; H37 0.79 0.18 6.15; Mo(s) 1.57 0.86 0.05; Mo(s) -0.36 -1.68 0.03; Mo(s) -1.09 0.93 0.06; Mo(s) -3.95 1.17 0.03; H(l) -4.90 -0.61 1.94; H(l) 4.92 2.27 2.17; H(l) -1.62 5.12 2.13"}}, "notes": ["In RPBE the reactant lies above the free molecule at this structure, so barriers and rates from that state mean little there."], "doubts": ["Some of these results are doubtful; see the notes after them."], "notes_on_the_results": {"doubts": ["In rev-vdW-DF2 1 of 4 starts of Mo(N(CH3)2)4* on the clean face didn't stay as they were. The lowest of those became Mo(N(CH3)2)3* + N(CH3)2*, 0.15 eV above the given state, which may be short-lived."]}, "run_times": ["a search for a fragment's layers with the learned potential PET-MAD (158 atoms): 1,638 s on 16 vCPUs (AMD EPYC).", "anneals by molecular dynamics, and relaxations with a learned potential, and not DFT (132 atoms): 91 s on one shared H100.", "relaxations with a learned potential, and not DFT (132 atoms): 2 s on one shared H100.", "rev-vdW-DF2 relaxation of a slab in our DFT code, 5 runs (132 atoms): 108 to 324 s each on 16 vCPUs (AMD EPYC, Intel Xeon).", "rev-vdW-DF2 single point on a slab in our DFT code, with a search for lower electronic states, 3 runs (132 atoms): 90 to 723 s each on 16 vCPUs (AMD EPYC).", "a search for a fragment's poses with the learned potential PET-MAD (137 atoms): 849 s on 16 vCPUs (AMD EPYC).", "a search for a step's saddles with the learned potential PET-MAD, 2 runs (137 to 169 atoms): 700 to 2,527 s each on 16 vCPUs (AMD EPYC).", "a search for a fragment's poses among spectators with the learned potential PET-MAD (169 atoms): 1,382 s on 16 vCPUs (AMD EPYC).", "rev-vdW-DF2 search for a saddle and its ends in our DFT code, with the learned potential PET-MAD choosing the steps (169 atoms): 2,312 s on 16 vCPUs (AMD EPYC).", "r²SCAN+rVV10 single point on a slab in our DFT code, with a search for lower electronic states, 2 runs (132 to 169 atoms): 503 to 1,028 s each on 16 vCPUs (AMD EPYC, Intel Xeon).", "optB88-vdW single point on a slab in our DFT code, with a search for lower electronic states, 2 runs (132 to 169 atoms): 181 to 353 s each on 16 vCPUs (AMD EPYC, Intel Xeon).", "RPBE single point on a slab in our DFT code, with a search for lower electronic states, 2 runs (132 to 169 atoms): 142 to 151 s each on 16 vCPUs (AMD EPYC).", "a run of our DFT code that needed more memory (169 atoms): 511 s on 16 vCPUs (Intel Xeon).", "rev-vdW-DF2 single point on a slab in our DFT code, with a search for lower electronic states (169 atoms): 556 s on 32 vCPUs (Intel Xeon).", "rev-vdW-DF2 force constants of an adsorbate by finite differences in our DFT code, 7 runs (169 atoms): 1,054 to 4,791 s each on 16 vCPUs (AMD EPYC, Intel Xeon)."]}